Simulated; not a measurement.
{"formula": "Ti2MnPtC", "space_group": "P4/mmm", "property": "magnetocrystalline anisotropy and orbital moments", "method": {"name": "r²SCAN with spin–orbit coupling, in the projected form, by second variation, summed by tetrahedra", "program": "dft", "known_error": "On 20 ferromagnetic metals in our tests, given their measured structures and orders, it had the measured easy direction for 16 and the anisotropy constant within a factor of two for 10, but another order can reverse its sign. r²SCAN has no unique form for spins that can tilt. On 60 random magnets with small cells, in the DFT code but with smearing, older PAW data and coarser k-meshes, the spin–orbit part in its multicollinear form, which we trust less, differed from the projected form's by a median of 21%, and had the other sign for 6. In the projected form, second variation came within 10% of self-consistent runs for 56 of the 58 of those that had both."}, "notes": ["In the calculated order, spins are opposed in all of the Mn–Mn pairs at 3.88 Å and in none at 4.17 Å. The real crystal's pattern can be another.", "With so heavy an element, second variation can be a third off a self-consistent result.", "The anisotropy is for 0 K, and includes the dipolar energy. We haven't tested the orbital moments against measurements.", "The remaining notes are on the crystal's structure and ground state.", "r²SCAN can give a metal moments that are too large, or that the real one lacks, and can choose the wrong order."], "values": {"anisotropy_constant_MJ_per_m3": -11.9, "anisotropy_energy_meV_per_magnetic_atom": -5.0, "easy_plane_at_right_angles_to": "c", "direction_is_clear_of_the_k_point_error": true, "orbital_moments_μB": {"spins along c": {"Mn": 0.028, "Pt": 0.036}, "spins along a": {"Mn": 0.0, "Pt": 0.03}}}, "structure": {"cell": {"a": 4.167, "c": 3.882}, "sites": [["Ti", "2e", 0, 0.5, 0.5], ["Mn", "1a", 0, 0, 0], ["Pt", "1c", 0.5, 0.5, 0], ["C", "1b", 0, 0, 0.5]], "relaxed_in": "r²SCAN", "starting_structure": "a calculated one from the Alexandria database"}, "ground_state": {"method": "r²SCAN", "program": "dft", "energy_above_hull_meV_per_atom": 132, "magnetic_order": "antiferromagnetic"}, "notes_on_the_results": {"notes": ["Spin–orbit coupling is added to the collinear state by second variation. In r²SCAN the spin moments within atomic spheres are Mn ±2.91, Pt ±0.10 μB.", "The spins lie in the plane at right angles to c. Along c they cost 4.99 meV per magnetic atom more, so K = −11.87 MJ/m³, to within about 0.58 from the k-points and how they are summed.", "In meV per magnetic atom, the energy along a less that along c is made of −4.45 from spin–orbit coupling in second variation with smearing, −0.49 from removing the smearing and −0.05 from the dipolar fields between the atoms (without a sample's shape). Half the change in each element's spin–orbit energy is Ti +0.09, Mn +0.37, Pt −4.51, C +0.00. That splits what two elements cause together equally between them, and would add up to the first part if second order were exact.", "Orbital moments are means over a site's atoms, projected on orthogonalised (Löwdin) atomic orbitals, in second variation, and positive where parallel to the atom's spin.", "The dipolar part is summed over the spin density of the run without spin–orbit coupling. It leaves out each atom's field on itself, taking an atom to be all the points that lie nearest to it. With touching spheres as the atoms, it would be −0.08 meV per magnetic atom, in place of −0.05.", "In its projected form, r²SCAN sees the spin density only along the direction that is being tested, so a tilt of the spins away from that direction has no exchange field.", "The finest k-mesh has 3,240 points. The directions' energies are summed on it by tetrahedra, which have no smearing but converge more slowly with the k-mesh. The density, the spin and orbital moments and the elements' shares have a Gaussian smearing of 0.1 eV. The PAW data and the cutoff, of 627 eV, are the defaults of the DFT code."]}, "run_times": {"this_property": ["r²SCAN single point (10 atoms, 405 k-points, spin-polarised): 46 s on 4 vCPUs (Intel Xeon).", "NumPy and SciPy, dipolar sum over the spin density: 11 s on 4 vCPUs (Intel Xeon).", "r²SCAN single point with force-theorem magnetic anisotropy, continued from the converged state (10 atoms, 405 k-points, 3,240-point k-mesh for the non-self-consistent bands, spin-polarised): 9.6 min on 4 vCPUs (Intel Xeon).", "Together these used 42 vCPU-minutes."]}}